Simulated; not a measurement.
{"series": "O K edges: added H atoms in amorphous In–Ga–Zn oxide (In:Ga:Zn = 4:2:3)", "what_changes": "the site", "about": "These values are gathered from the members' own records, and the series may have further members that aren't given here. A pair of members is compared in the methods that have both. The methods disagree on it if two put it in opposite orders, each by more than any stated margin, and it's otherwise too close to tell if one is within that margin. Signs are counted likewise. A percentage is null where the mean size is within the margin. Agreement between methods doesn't show that they're right.", "quantities": [{"quantity": "the edge of a hydroxyl's O at charge +1, in eV", "methods_and_checks": ["Plane-wave PAW DFT in VASP 6.6.1, with the potentials In_d, Ga_d_GW, Zn, O and H, at 450 eV, in a periodic amorphous cell of about 72 metal atoms, made self-consistent at the one k-point (¼, ¼, ¼). Each run begins with a rough one in PBEsol, which in a charged cell gives a BRMIX warning, as it starts from neutral atoms. Every run is a single point at a structure that r²SCAN relaxed in our DFT code, in a cell that a learned potential had quenched. A defect's structure is a minimum from a search about one site. It needn't be the lowest there, nor its charge the stable one. The cell has one defect for about 100 O, and a uniform background cancels any charge. Its O are matched to the perfect film's by the least movement, which also names any vacant site, and a distance from the defect is from the nearest of that site and its H. The O K edge is the absorption of X-rays by one O's 1s electron, in the dipole approximation, as the mean of three polarisations. The cell is made self-consistent, without spin, with a whole 1s electron or half of one taken from that O and from the cell, in the meta-GGA r²SCAN or LAK. With that density held, the empty levels are found at four special k-points. A line's energy is its level, plus the cost in total energy of the whole hole in the same functional, plus one constant for each method, which puts crystalline ZnO's highest peak at 537.6 eV, the median of seven published spectra, which span 1.1 eV. Lines are Gaussians, 1 eV wide at half height, and there are no vibrations or excitations of a second electron. Everything is for 528 to 548 eV. The edge is where the cross-section first reaches 0.25 Mb, the mean energy is weighted by it, and a peak is a maximum that stands out by 3% of the highest. An initial-state shift is the depth of r²SCAN's 1s level with no hole, less the mean in the perfect cell. For that, the levels of the half of the atoms that lie furthest from the defect are aligned with the perfect cell's. The O is the hydroxyl's, or at a vacancy the one within 4 Å whose level the vacancy changes most, up or down. It's compared with the O at the same site of the perfect film. A film's spectrum would be the mean over all its O. The initial-state shifts aren't corrected for the charged defect's periodic images or background. In, Ga and Zn count as bonded to O within 2.65, 2.35 and 2.5 Å, and to H within 2.45, 2.2 and 2.25, and H to O within 1.3. At three sites in r²SCAN with a whole hole, a 3×3×3 mesh in place of the four k-points changed the cross-section by 1% on average, and moved the edge and peaks by at most 0.1 eV, though a faint peak can come or go. No larger cell was tried, and no second code has repeated a spectrum. Six measured peaks of crystalline β-Ga₂O₃, In₂O₃ and Mg(OH)₂ were compared with our nearest ones. On the scale that we had fixed beforehand, from the highest peaks of ZnO and MgO, r²SCAN's with a whole hole were 1.0 eV off on average, or 30% of the peaks' spacing, which misses our bar of 15%. That matched different peaks of MgO, so after seeing the spectra we set the scale here on ZnO alone. On it the miss is 0.5 eV (15%) with a whole hole in either functional, which is no fresh test. Half a hole does as well on the oxides, but gives no separate first peak in the hydroxide. The heights weren't checked, and we found no measured spectrum of a film like these or of a defect."], "members": [{"member": "cell 1, site 120, O 79 (Zn3)", "note": "Its form lies over another that a wider search found at its site.", "r²SCAN, whole hole": 533.95, "r²SCAN, half a hole": 534.09, "LAK, whole hole": 533.95}, {"note": "Its form leaves a lasting rearrangement of the film. Its form relaxes to another structure in HSE06."}, {"member": "cell 1, site 167, O 111 (In3)", "r²SCAN, half a hole": 533.84, "LAK, whole hole": 533.51}, {"member": "cell 1, site 87, O 84 (InGa)", "r²SCAN, whole hole": 533.24, "r²SCAN, half a hole": 533.09, "LAK, whole hole": 533.32}, {"member": "cell 2, site 107, O 99 (InZn)", "note": "Its form leaves a lasting rearrangement of the film.", "r²SCAN, whole hole": 533.13, "r²SCAN, half a hole": 533.22, "LAK, whole hole": 533.22}, {"member": "cell 2, site 113, O 109 (In3)", "r²SCAN, whole hole": 533.09, "r²SCAN, half a hole": 532.93, "LAK, whole hole": 533.17}, {"member": "cell 2, site 73, O 88 (In2)", "note": "Its form lies over another that a wider search found at its site.", "r²SCAN, whole hole": 533.09, "r²SCAN, half a hole": 533.09, "LAK, whole hole": 533.2}, {"member": "cell 2, site 78, O 100 (In2Zn)", "r²SCAN, whole hole": 533.62, "r²SCAN, half a hole": 533.57, "LAK, whole hole": 533.71}, {"member": "cell 3, site 147, O 132 (Zn2)", "note": "Its form leaves a lasting rearrangement of the film.", "r²SCAN, half a hole": 533.79, "LAK, whole hole": 533.58}, {"member": "cell 3, site 149, O 166 (In2Zn)", "note": "Its form leaves a lasting rearrangement of the film. Its form relaxes to another structure in HSE06.", "r²SCAN, whole hole": 533.34, "r²SCAN, half a hole": 533.3, "LAK, whole hole": 533.42}, {"member": "cell 3, site 76, O 88 (InZn2)", "r²SCAN, whole hole": 533.26, "r²SCAN, half a hole": 533.02, "LAK, whole hole": 533.35}, {"member": "cell 4, site 127, O 104 (InZn2)", "r²SCAN, whole hole": 533.62, "r²SCAN, half a hole": 533.77, "LAK, whole hole": 533.71}, {"member": "cell 4, site 132, O 153 (InZn2)", "r²SCAN, whole hole": 533.22, "LAK, whole hole": 533.25}, {"member": "cell 4, site 166, O 74 (InZn2)", "r²SCAN, whole hole": 533.28, "r²SCAN, half a hole": 533.42, "LAK, whole hole": 533.14}, {"member": "cell 4, site 80, O 117 (InZn2)", "r²SCAN, whole hole": 533.13, "r²SCAN, half a hole": 533.58, "LAK, whole hole": 533.08}, {"member": "cell 5, site 151, O 151 (In2Zn)", "r²SCAN, whole hole": 533.38, "r²SCAN, half a hole": 533.27, "LAK, whole hole": 533.45}, {"member": "cell 5, site 72, O 84 (In3)", "r²SCAN, whole hole": 533.21, "r²SCAN, half a hole": 533.2, "LAK, whole hole": 533.29}, {"member": "cell 5, site 95, O 115 (In2Ga)", "r²SCAN, whole hole": 532.97, "r²SCAN, half a hole": 532.84, "LAK, whole hole": 533.08}, {"member": "cell 5, site 96, O 167 (In2Zn)", "r²SCAN, whole hole": 533.47, "r²SCAN, half a hole": 533.39, "LAK, whole hole": 533.56}, {"member": "cell 6, site 136, O 141 (In2Zn)", "r²SCAN, whole hole": 533.31, "r²SCAN, half a hole": 533.29, "LAK, whole hole": 533.29}, {"member": "cell 6, site 152, O 135 (In3)", "r²SCAN, whole hole": 533.24, "r²SCAN, half a hole": 533.13, "LAK, whole hole": 533.3}, {"r²SCAN, whole hole": 533.94, "r²SCAN, half a hole": 534.17, "LAK, whole hole": 533.95}, {"member": "cell 6, site 97, O 97 (InZn)", "note": "Its form leaves a lasting rearrangement of the film. Its form lies over another that a wider search found at its site.", "r²SCAN, whole hole": 533.3, "r²SCAN, half a hole": 533.4, "LAK, whole hole": 533.3}]}, {"quantity": "the mean energy of a hydroxyl's O at charge +1, in eV", "methods_and_checks": ["Plane-wave PAW DFT in VASP 6.6.1, with the potentials In_d, Ga_d_GW, Zn, O and H, at 450 eV, in a periodic amorphous cell of about 72 metal atoms, made self-consistent at the one k-point (¼, ¼, ¼). Each run begins with a rough one in PBEsol, which in a charged cell gives a BRMIX warning, as it starts from neutral atoms. Every run is a single point at a structure that r²SCAN relaxed in our DFT code, in a cell that a learned potential had quenched. A defect's structure is a minimum from a search about one site. It needn't be the lowest there, nor its charge the stable one. The cell has one defect for about 100 O, and a uniform background cancels any charge. Its O are matched to the perfect film's by the least movement, which also names any vacant site, and a distance from the defect is from the nearest of that site and its H. The O K edge is the absorption of X-rays by one O's 1s electron, in the dipole approximation, as the mean of three polarisations. The cell is made self-consistent, without spin, with a whole 1s electron or half of one taken from that O and from the cell, in the meta-GGA r²SCAN or LAK. With that density held, the empty levels are found at four special k-points. A line's energy is its level, plus the cost in total energy of the whole hole in the same functional, plus one constant for each method, which puts crystalline ZnO's highest peak at 537.6 eV, the median of seven published spectra, which span 1.1 eV. Lines are Gaussians, 1 eV wide at half height, and there are no vibrations or excitations of a second electron. Everything is for 528 to 548 eV. The edge is where the cross-section first reaches 0.25 Mb, the mean energy is weighted by it, and a peak is a maximum that stands out by 3% of the highest. An initial-state shift is the depth of r²SCAN's 1s level with no hole, less the mean in the perfect cell. For that, the levels of the half of the atoms that lie furthest from the defect are aligned with the perfect cell's. The O is the hydroxyl's, or at a vacancy the one within 4 Å whose level the vacancy changes most, up or down. It's compared with the O at the same site of the perfect film. A film's spectrum would be the mean over all its O. The initial-state shifts aren't corrected for the charged defect's periodic images or background. In, Ga and Zn count as bonded to O within 2.65, 2.35 and 2.5 Å, and to H within 2.45, 2.2 and 2.25, and H to O within 1.3. At three sites in r²SCAN with a whole hole, a 3×3×3 mesh in place of the four k-points changed the cross-section by 1% on average, and moved the edge and peaks by at most 0.1 eV, though a faint peak can come or go. No larger cell was tried, and no second code has repeated a spectrum. Six measured peaks of crystalline β-Ga₂O₃, In₂O₃ and Mg(OH)₂ were compared with our nearest ones. On the scale that we had fixed beforehand, from the highest peaks of ZnO and MgO, r²SCAN's with a whole hole were 1.0 eV off on average, or 30% of the peaks' spacing, which misses our bar of 15%. That matched different peaks of MgO, so after seeing the spectra we set the scale here on ZnO alone. On it the miss is 0.5 eV (15%) with a whole hole in either functional, which is no fresh test. Half a hole does as well on the oxides, but gives no separate first peak in the hydroxide. The heights weren't checked, and we found no measured spectrum of a film like these or of a defect."], "members": [{"member": "cell 1, site 120, O 79 (Zn3)", "note": "Its form lies over another that a wider search found at its site.", "r²SCAN, whole hole": 539.61, "r²SCAN, half a hole": 540.37, "LAK, whole hole": 539.61}, {"note": "Its form leaves a lasting rearrangement of the film. Its form relaxes to another structure in HSE06."}, {"member": "cell 1, site 167, O 111 (In3)", "r²SCAN, whole hole": 538.97, "r²SCAN, half a hole": 539.59, "LAK, whole hole": 538.92}, {"member": "cell 1, site 87, O 84 (InGa)", "r²SCAN, whole hole": 539.25, "r²SCAN, half a hole": 539.89, "LAK, whole hole": 539.29}, {"member": "cell 2, site 107, O 99 (InZn)", "note": "Its form leaves a lasting rearrangement of the film.", "r²SCAN, whole hole": 539.61, "r²SCAN, half a hole": 540.19, "LAK, whole hole": 539.61}, {"member": "cell 2, site 113, O 109 (In3)", "r²SCAN, whole hole": 539.3, "r²SCAN, half a hole": 539.87, "LAK, whole hole": 539.32}, {"member": "cell 2, site 73, O 88 (In2)", "note": "Its form lies over another that a wider search found at its site.", "r²SCAN, whole hole": 539.29, "r²SCAN, half a hole": 539.9, "LAK, whole hole": 539.29}, {"member": "cell 2, site 78, O 100 (In2Zn)", "r²SCAN, whole hole": 539.71, "r²SCAN, half a hole": 540.32, "LAK, whole hole": 539.74}, {"member": "cell 3, site 147, O 132 (Zn2)", "note": "Its form leaves a lasting rearrangement of the film.", "r²SCAN, whole hole": 539.5, "r²SCAN, half a hole": 540.26, "LAK, whole hole": 539.45}, {"member": "cell 3, site 149, O 166 (In2Zn)", "note": "Its form leaves a lasting rearrangement of the film. Its form relaxes to another structure in HSE06.", "r²SCAN, whole hole": 539.3, "r²SCAN, half a hole": 539.95, "LAK, whole hole": 539.31}, {"member": "cell 3, site 76, O 88 (InZn2)", "r²SCAN, whole hole": 539.48, "r²SCAN, half a hole": 540.1, "LAK, whole hole": 539.47}, {"member": "cell 4, site 127, O 104 (InZn2)", "r²SCAN, whole hole": 539.16, "r²SCAN, half a hole": 539.87, "LAK, whole hole": 539.14}, {"member": "cell 4, site 132, O 153 (InZn2)", "r²SCAN, whole hole": 539.22, "r²SCAN, half a hole": 539.93, "LAK, whole hole": 539.21}, {"member": "cell 4, site 166, O 74 (InZn2)", "r²SCAN, whole hole": 539.35, "r²SCAN, half a hole": 539.91, "LAK, whole hole": 539.25}, {"member": "cell 4, site 80, O 117 (InZn2)", "r²SCAN, whole hole": 539.18, "r²SCAN, half a hole": 539.81, "LAK, whole hole": 539.13}, {"member": "cell 5, site 151, O 151 (In2Zn)", "r²SCAN, whole hole": 539.47, "r²SCAN, half a hole": 540.12, "LAK, whole hole": 539.43}, {"member": "cell 5, site 72, O 84 (In3)", "r²SCAN, whole hole": 539.51, "r²SCAN, half a hole": 540.14, "LAK, whole hole": 539.53}, {"member": "cell 5, site 95, O 115 (In2Ga)", "r²SCAN, whole hole": 539.31, "r²SCAN, half a hole": 539.9, "LAK, whole hole": 539.35}, {"member": "cell 5, site 96, O 167 (In2Zn)", "r²SCAN, whole hole": 539.43, "r²SCAN, half a hole": 540.06, "LAK, whole hole": 539.45}, {"member": "cell 6, site 136, O 141 (In2Zn)", "r²SCAN, whole hole": 539.18, "r²SCAN, half a hole": 539.88, "LAK, whole hole": 539.13}, {"member": "cell 6, site 152, O 135 (In3)", "r²SCAN, whole hole": 538.99, "r²SCAN, half a hole": 539.55, "LAK, whole hole": 538.99}, {"r²SCAN, whole hole": 539.38, "r²SCAN, half a hole": 540.2}, {"member": "cell 6, site 97, O 97 (InZn)", "note": "Its form leaves a lasting rearrangement of the film. Its form lies over another that a wider search found at its site.", "r²SCAN, whole hole": 539.23, "r²SCAN, half a hole": 539.9, "LAK, whole hole": 539.16}]}, {"quantity": "the change from the perfect film in the edge of a hydroxyl's O at charge +1, in eV", "methods_and_checks": ["Plane-wave PAW DFT in VASP 6.6.1, with the potentials In_d, Ga_d_GW, Zn, O and H, at 450 eV, in a periodic amorphous cell of about 72 metal atoms, made self-consistent at the one k-point (¼, ¼, ¼). Each run begins with a rough one in PBEsol, which in a charged cell gives a BRMIX warning, as it starts from neutral atoms. Every run is a single point at a structure that r²SCAN relaxed in our DFT code, in a cell that a learned potential had quenched. A defect's structure is a minimum from a search about one site. It needn't be the lowest there, nor its charge the stable one. The cell has one defect for about 100 O, and a uniform background cancels any charge. Its O are matched to the perfect film's by the least movement, which also names any vacant site, and a distance from the defect is from the nearest of that site and its H. The O K edge is the absorption of X-rays by one O's 1s electron, in the dipole approximation, as the mean of three polarisations. The cell is made self-consistent, without spin, with a whole 1s electron or half of one taken from that O and from the cell, in the meta-GGA r²SCAN or LAK. With that density held, the empty levels are found at four special k-points. A line's energy is its level, plus the cost in total energy of the whole hole in the same functional, plus one constant for each method, which puts crystalline ZnO's highest peak at 537.6 eV, the median of seven published spectra, which span 1.1 eV. Lines are Gaussians, 1 eV wide at half height, and there are no vibrations or excitations of a second electron. Everything is for 528 to 548 eV. The edge is where the cross-section first reaches 0.25 Mb, the mean energy is weighted by it, and a peak is a maximum that stands out by 3% of the highest. An initial-state shift is the depth of r²SCAN's 1s level with no hole, less the mean in the perfect cell. For that, the levels of the half of the atoms that lie furthest from the defect are aligned with the perfect cell's. The O is the hydroxyl's, or at a vacancy the one within 4 Å whose level the vacancy changes most, up or down. It's compared with the O at the same site of the perfect film. A film's spectrum would be the mean over all its O. The initial-state shifts aren't corrected for the charged defect's periodic images or background. In, Ga and Zn count as bonded to O within 2.65, 2.35 and 2.5 Å, and to H within 2.45, 2.2 and 2.25, and H to O within 1.3. At three sites in r²SCAN with a whole hole, a 3×3×3 mesh in place of the four k-points changed the cross-section by 1% on average, and moved the edge and peaks by at most 0.1 eV, though a faint peak can come or go. No larger cell was tried, and no second code has repeated a spectrum. Six measured peaks of crystalline β-Ga₂O₃, In₂O₃ and Mg(OH)₂ were compared with our nearest ones. On the scale that we had fixed beforehand, from the highest peaks of ZnO and MgO, r²SCAN's with a whole hole were 1.0 eV off on average, or 30% of the peaks' spacing, which misses our bar of 15%. That matched different peaks of MgO, so after seeing the spectra we set the scale here on ZnO alone. On it the miss is 0.5 eV (15%) with a whole hole in either functional, which is no fresh test. Half a hole does as well on the oxides, but gives no separate first peak in the hydroxide. The heights weren't checked, and we found no measured spectrum of a film like these or of a defect."], "members": [{"member": "cell 1, site 120, O 79 (Zn3)", "note": "Its form lies over another that a wider search found at its site.", "r²SCAN, half a hole": 1.58, "LAK, whole hole": 1.63}, {"note": "Its form leaves a lasting rearrangement of the film. Its form relaxes to another structure in HSE06."}, {"member": "cell 1, site 167, O 111 (In3)", "r²SCAN, whole hole": 2.13, "r²SCAN, half a hole": 2.46, "LAK, whole hole": 2.03}, {"member": "cell 1, site 87, O 84 (InGa)", "r²SCAN, whole hole": 1.79, "r²SCAN, half a hole": 1.83, "LAK, whole hole": 1.88}, {"member": "cell 2, site 107, O 99 (InZn)", "note": "Its form leaves a lasting rearrangement of the film.", "r²SCAN, whole hole": 0.93, "r²SCAN, half a hole": 1.03}, {"member": "cell 2, site 113, O 109 (In3)", "r²SCAN, whole hole": 2.0, "r²SCAN, half a hole": 2.01, "LAK, whole hole": 2.12}, {"member": "cell 2, site 73, O 88 (In2)", "note": "Its form lies over another that a wider search found at its site.", "r²SCAN, whole hole": 2.01, "r²SCAN, half a hole": 2.14, "LAK, whole hole": 2.15}, {"member": "cell 2, site 78, O 100 (In2Zn)", "r²SCAN, whole hole": 1.92, "r²SCAN, half a hole": 1.96, "LAK, whole hole": 2.05}, {"member": "cell 3, site 147, O 132 (Zn2)", "note": "Its form leaves a lasting rearrangement of the film.", "r²SCAN, whole hole": 2.08, "r²SCAN, half a hole": 2.36, "LAK, whole hole": 2.09}, {"member": "cell 3, site 149, O 166 (In2Zn)", "note": "Its form leaves a lasting rearrangement of the film. Its form relaxes to another structure in HSE06.", "r²SCAN, whole hole": 1.61, "r²SCAN, half a hole": 1.69, "LAK, whole hole": 1.77}, {"member": "cell 3, site 76, O 88 (InZn2)", "r²SCAN, whole hole": 2.33, "r²SCAN, half a hole": 2.09, "LAK, whole hole": 2.45}, {"member": "cell 4, site 127, O 104 (InZn2)", "r²SCAN, whole hole": 2.18, "r²SCAN, half a hole": 2.49, "LAK, whole hole": 2.3}, {"member": "cell 4, site 132, O 153 (InZn2)", "r²SCAN, whole hole": 1.85, "r²SCAN, half a hole": 2.49, "LAK, whole hole": 1.93}, {"member": "cell 4, site 166, O 74 (InZn2)", "r²SCAN, whole hole": 2.04, "r²SCAN, half a hole": 2.32, "LAK, whole hole": 1.99}, {"member": "cell 4, site 80, O 117 (InZn2)", "r²SCAN, whole hole": 1.85, "r²SCAN, half a hole": 2.38, "LAK, whole hole": 1.79}, {"member": "cell 5, site 151, O 151 (In2Zn)", "r²SCAN, whole hole": 2.51, "r²SCAN, half a hole": 2.58, "LAK, whole hole": 2.6}, {"member": "cell 5, site 72, O 84 (In3)", "r²SCAN, whole hole": 1.94, "r²SCAN, half a hole": 2.18, "LAK, whole hole": 2.0}, {"member": "cell 5, site 95, O 115 (In2Ga)", "r²SCAN, whole hole": 1.42, "r²SCAN, half a hole": 1.47, "LAK, whole hole": 1.53}, {"member": "cell 5, site 96, O 167 (In2Zn)", "r²SCAN, whole hole": 1.69, "r²SCAN, half a hole": 1.71}, {"member": "cell 6, site 136, O 141 (In2Zn)", "r²SCAN, whole hole": 1.96, "r²SCAN, half a hole": 2.08, "LAK, whole hole": 2.06}, {"member": "cell 6, site 152, O 135 (In3)", "r²SCAN, whole hole": 2.27, "r²SCAN, half a hole": 2.38, "LAK, whole hole": 2.38}, {"r²SCAN, whole hole": 1.3, "LAK, whole hole": 1.37}, {"member": "cell 6, site 97, O 97 (InZn)", "note": "Its form leaves a lasting rearrangement of the film. Its form lies over another that a wider search found at its site.", "r²SCAN, whole hole": 1.29, "r²SCAN, half a hole": 1.46, "LAK, whole hole": 1.32}]}, {"quantity": "the change from the perfect film in the mean energy of a hydroxyl's O at charge +1, in eV", "methods_and_checks": ["Plane-wave PAW DFT in VASP 6.6.1, with the potentials In_d, Ga_d_GW, Zn, O and H, at 450 eV, in a periodic amorphous cell of about 72 metal atoms, made self-consistent at the one k-point (¼, ¼, ¼). Each run begins with a rough one in PBEsol, which in a charged cell gives a BRMIX warning, as it starts from neutral atoms. Every run is a single point at a structure that r²SCAN relaxed in our DFT code, in a cell that a learned potential had quenched. A defect's structure is a minimum from a search about one site. It needn't be the lowest there, nor its charge the stable one. The cell has one defect for about 100 O, and a uniform background cancels any charge. Its O are matched to the perfect film's by the least movement, which also names any vacant site, and a distance from the defect is from the nearest of that site and its H. The O K edge is the absorption of X-rays by one O's 1s electron, in the dipole approximation, as the mean of three polarisations. The cell is made self-consistent, without spin, with a whole 1s electron or half of one taken from that O and from the cell, in the meta-GGA r²SCAN or LAK. With that density held, the empty levels are found at four special k-points. A line's energy is its level, plus the cost in total energy of the whole hole in the same functional, plus one constant for each method, which puts crystalline ZnO's highest peak at 537.6 eV, the median of seven published spectra, which span 1.1 eV. Lines are Gaussians, 1 eV wide at half height, and there are no vibrations or excitations of a second electron. Everything is for 528 to 548 eV. The edge is where the cross-section first reaches 0.25 Mb, the mean energy is weighted by it, and a peak is a maximum that stands out by 3% of the highest. An initial-state shift is the depth of r²SCAN's 1s level with no hole, less the mean in the perfect cell. For that, the levels of the half of the atoms that lie furthest from the defect are aligned with the perfect cell's. The O is the hydroxyl's, or at a vacancy the one within 4 Å whose level the vacancy changes most, up or down. It's compared with the O at the same site of the perfect film. A film's spectrum would be the mean over all its O. The initial-state shifts aren't corrected for the charged defect's periodic images or background. In, Ga and Zn count as bonded to O within 2.65, 2.35 and 2.5 Å, and to H within 2.45, 2.2 and 2.25, and H to O within 1.3. At three sites in r²SCAN with a whole hole, a 3×3×3 mesh in place of the four k-points changed the cross-section by 1% on average, and moved the edge and peaks by at most 0.1 eV, though a faint peak can come or go. No larger cell was tried, and no second code has repeated a spectrum. Six measured peaks of crystalline β-Ga₂O₃, In₂O₃ and Mg(OH)₂ were compared with our nearest ones. On the scale that we had fixed beforehand, from the highest peaks of ZnO and MgO, r²SCAN's with a whole hole were 1.0 eV off on average, or 30% of the peaks' spacing, which misses our bar of 15%. That matched different peaks of MgO, so after seeing the spectra we set the scale here on ZnO alone. On it the miss is 0.5 eV (15%) with a whole hole in either functional, which is no fresh test. Half a hole does as well on the oxides, but gives no separate first peak in the hydroxide. The heights weren't checked, and we found no measured spectrum of a film like these or of a defect."], "members": [{"member": "cell 1, site 120, O 79 (Zn3)", "note": "Its form lies over another that a wider search found at its site.", "r²SCAN, whole hole": 0.74, "LAK, whole hole": 0.82}, {"note": "Its form leaves a lasting rearrangement of the film. Its form relaxes to another structure in HSE06."}, {"member": "cell 1, site 167, O 111 (In3)", "r²SCAN, whole hole": 0.93, "r²SCAN, half a hole": 1.41, "LAK, whole hole": 0.88}, {"member": "cell 1, site 87, O 84 (InGa)", "r²SCAN, whole hole": 1.41, "r²SCAN, half a hole": 1.9, "LAK, whole hole": 1.47}, {"member": "cell 2, site 107, O 99 (InZn)", "note": "Its form leaves a lasting rearrangement of the film.", "r²SCAN, whole hole": 1.0, "r²SCAN, half a hole": 1.19, "LAK, whole hole": 1.03}, {"member": "cell 2, site 113, O 109 (In3)", "r²SCAN, whole hole": 0.86, "r²SCAN, half a hole": 1.38, "LAK, whole hole": 0.91}, {"member": "cell 2, site 73, O 88 (In2)", "note": "Its form lies over another that a wider search found at its site.", "r²SCAN, whole hole": 0.9, "r²SCAN, half a hole": 1.38, "LAK, whole hole": 0.9}, {"member": "cell 2, site 78, O 100 (In2Zn)", "r²SCAN, whole hole": 1.29, "r²SCAN, half a hole": 1.63, "LAK, whole hole": 1.33}, {"member": "cell 3, site 147, O 132 (Zn2)", "note": "Its form leaves a lasting rearrangement of the film.", "r²SCAN, whole hole": 1.01, "r²SCAN, half a hole": 1.58, "LAK, whole hole": 1.03}, {"member": "cell 3, site 149, O 166 (In2Zn)", "note": "Its form leaves a lasting rearrangement of the film. Its form relaxes to another structure in HSE06.", "r²SCAN, whole hole": 0.88, "r²SCAN, half a hole": 1.38, "LAK, whole hole": 0.94}, {"member": "cell 3, site 76, O 88 (InZn2)", "r²SCAN, whole hole": 0.94, "r²SCAN, half a hole": 1.38, "LAK, whole hole": 1.0}, {"member": "cell 4, site 127, O 104 (InZn2)", "r²SCAN, whole hole": 0.76, "r²SCAN, half a hole": 1.23, "LAK, whole hole": 0.79}, {"member": "cell 4, site 132, O 153 (InZn2)", "r²SCAN, whole hole": 1.12, "r²SCAN, half a hole": 1.68}, {"member": "cell 4, site 166, O 74 (InZn2)", "r²SCAN, whole hole": 0.75, "LAK, whole hole": 0.73}, {"member": "cell 4, site 80, O 117 (InZn2)", "r²SCAN, whole hole": 0.68, "r²SCAN, half a hole": 1.21, "LAK, whole hole": 0.66}, {"member": "cell 5, site 151, O 151 (In2Zn)", "r²SCAN, whole hole": 0.98, "LAK, whole hole": 0.97}, {"member": "cell 5, site 72, O 84 (In3)", "r²SCAN, whole hole": 1.1, "r²SCAN, half a hole": 1.58, "LAK, whole hole": 1.11}, {"member": "cell 5, site 95, O 115 (In2Ga)", "r²SCAN, whole hole": 0.97, "r²SCAN, half a hole": 1.32, "LAK, whole hole": 1.02}, {"member": "cell 5, site 96, O 167 (In2Zn)", "r²SCAN, whole hole": 1.19, "r²SCAN, half a hole": 1.57, "LAK, whole hole": 1.23}, {"member": "cell 6, site 136, O 141 (In2Zn)", "r²SCAN, whole hole": 0.45, "r²SCAN, half a hole": 0.97, "LAK, whole hole": 0.46}, {"member": "cell 6, site 152, O 135 (In3)", "r²SCAN, whole hole": 0.76, "r²SCAN, half a hole": 1.29, "LAK, whole hole": 0.78}, {"r²SCAN, whole hole": 0.7, "r²SCAN, half a hole": 1.06, "LAK, whole hole": 0.74}, {"member": "cell 6, site 97, O 97 (InZn)", "note": "Its form leaves a lasting rearrangement of the film. Its form lies over another that a wider search found at its site.", "r²SCAN, whole hole": 0.76, "LAK, whole hole": 0.72}]}]}